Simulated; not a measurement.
{"formula": "SiC", "space_group": "P6_3mc", "property": "point defect", "of": {"defect": "Ge on C's site", "site": ["C", "2b", "1/3", "2/3", 0.4381]}, "method": {"name": "HSE06 supercell at one k-point, with the atoms relaxed from where r²SCAN left them after a search in PBEsol, and corrected for its size, with r²SCAN's changes of energy in a larger supercell of 184 atoms", "program": "VASP 6.6.1, with our DFT code for the band gap and the permittivities, and pydefect 0.10.1 for the correction", "known_error": "This sort of defect wasn't checked systematically, but donors' levels deeper than 0.1 eV were 0.3 eV from measured ones on average, and anion vacancies' 0.5 eV; those tests had no larger supercell and no relaxation in the hybrid. This method failed a later check on impurities of many sorts, though it would have passed without the cases in Ge. It missed 11 of 52 measured levels, and we allowed at most a fifth. With each missed one put at a band edge, it was off by 17% of the gap on average, and a guess of mid-gap by 24%. That leaves out 54 more, which it hadn't settled or hadn't been run for. Of the 33 in hosts other than Ge it missed 2, and was off by 9%, against that guess's 24%."}, "notes": ["The remaining notes are on the crystal's structure and ground state.", "A crystal with this formula and space group has been made, but this one began from another, predicted structure, and needn't have the same arrangement of atoms.", "The gap in r²SCAN is typically 20 to 30% too narrow, by our tests."], "caution": "Some of these results are doubtful; see the notes after them.", "values": {"host_band_gap_eV": 3.14, "stable_charges": [2, 1, 0], "transition_levels": [{"charges": "+2/+1", "above_valence_band_eV": 0.04, "below_conduction_band_eV": 3.1}, {"charges": "+1/0", "above_valence_band_eV": 0.43, "below_conduction_band_eV": 2.71}], "capture_of_a_carrier": {"charge_before": 1, "captures": "electron", "zero_phonon_line_eV": 2.71, "relaxation_energy_eV": 0.32, "mean_phonon_energy_meV": 86, "huang_rhys_factor": 3.7, "classical_barrier_to_nonradiative_capture_eV": 4.5, "emission_peak_if_radiative_eV": 2.39, "emission_width_at_300_K_eV": 0.4}}, "structure": {"cell": {"a": 3.078, "c": 10.076}, "sites": [["Si", "2a", 0, 0, 0], ["Si", "2b", "1/3", "2/3", 0.2501], ["C", "2a", 0, 0, 0.1874], ["C", "2b", "1/3", "2/3", 0.4381]], "relaxed_in": "r²SCAN", "starting_structure": "a calculated one from the Alexandria database"}, "ground_state": {"method": "r²SCAN", "program": "our DFT code", "energy_above_hull_meV_per_atom": 0, "magnetic_order": "none"}, "notes_on_the_results": {"notes": ["Charges from +4 to −2 were calculated, in a supercell of 96 atoms whose images lie 10.1 Å apart. There, at one mean-value k-point, away from Γ, VASP relaxed 61 defect structures with PBEsol, and then, with r²SCAN, the best at each charge that the defect held. A relaxation stops, often at its first step in the second functional, once it is predicted to gain under 4 meV more in the first or 8 meV in the second, and that gain is counted. One that runs out of steps may have up to 50 meV left. The size correction (after Kumagai and Oba) uses a static permittivity of 9.8 to 10.4 by axis. Each of two sites of C had its own search through the charges. The numbers here are for the site C2, on which the defect costs least in r²SCAN, to within 0.1 eV, in mid-gap.", "VASP then relaxed the perfect cell and six of the defect's structures in HSE06, on the same lattice. The perfect cell's atoms hardly moved. The valence-band top is the perfect cell's highest level, moved by r²SCAN's step from its k-point to the true top, and the gap of 3.1 eV is HSE06's by our DFT code.", "With r²SCAN, VASP also relaxed the states that are stable or nearly so in a larger supercell, of 184 atoms whose images lie 13.0 Å apart, and corrected them likewise. That changed their energies by −0.13 eV at +2, +0.02 eV at +1 and −0.03 eV at 0. HSE06 wasn't run in that cell, and its energies at those charges are given the same changes. A still larger cell might move a level by up to as much again, either way.", "As the Fermi level rises through the gap, the defect's charge goes from +2 to +1, then 0. (+2/+1) lies 0.04 eV above the valence-band top and 3.10 eV below the conduction-band bottom. (+1/0) lies 0.43 eV above the valence-band top and 2.71 eV below the conduction-band bottom. No negative state was found to be stable in the gap.", "Counting from the valence-band top, the study from r²SCAN's energies, in the same gap, has (+2/+1) at 0.26 eV; (+1/0) at 0.65 eV. Not all of that study's levels are settled.", "At a charge of 0, it has 4 Si at 2.17 Å, where C had 4 Si at 1.89 Å. At a charge of +1, with one unpaired electron and 32% of the atoms' spin on one Ge, it has 4 Si at 2.17 to 2.22 Å, where C had 4 Si at 1.89 Å. At a charge of +2, with two unpaired electrons and 34% of the atoms' spin on one Ge, it has 4 Si at 2.19 to 2.28 Å, where C had 4 Si at 1.89 Å.", "The defect's own relaxation in HSE06 gained 0.07 eV at +4, 0.04 eV at +3, 0.04 eV at +2, 0.00 eV at +1 and 0.02 eV at 0.", "At a charge of +1 the defect can capture an electron from the conduction-band bottom, which frees 2.71 eV. The atoms then move, by 0.7 amu^½ Å in mass-weighted distance, and give 0.32 eV to phonons, so the emission peaks at 2.39 eV. Of that relaxation, 0.09 eV is the correction for the cell's size, mostly for the ions' polarisation beyond it. The motion and its forces are only those within the cell. By the forces that set off that motion, the phonons' mean energy is 86 meV, and so the Huang–Rhys factor is 3.7. That makes the band 0.39 eV wide at half its height in the cold, and 0.40 eV at 300 K. The two states' parabolas cross 4.5 eV up, which is the classical barrier to capture without light. Any error in HSE06's gap passes into these energies. Stiff modes rule the phonons' mean energy, so the Huang–Rhys factor is a lower bound. In our one test, HSE06 put the emission of C in GaN 0.6 eV too low.", "That near the valence-band top, and at so high a charge, (+2/+1) may not lie in the gap at all, given the error of the correction for the cell's size.", "The levels on the other site are only for information, and are from r²SCAN's energies in the first supercell, counted from HSE06's valence-band top. On C1 it costs 0.01 eV more in mid-gap, and has (+2/+1) at 0.20 eV; (+1/0) at 0.70 eV, though not all of that is settled.", "Each charge's spin was chosen at a k-point that splits degenerate levels, and in PBEsol unless another came close there, so a higher one may be the true one. An electron that might trap itself beside it wasn't sought. Only the nearest neighbours are listed, so longer bonds may be left out. An element's sites are numbered in the order in which the structure lists them.", "HSE06 often makes so wide a gap too narrow, by a few tenths of an eV or, in the widest, by over 2 eV, so levels may lie further from one edge or both than is given, and one just inside the true gap may be missed.", "The functionals r²SCAN and HSE06 agree that this defect can turn positive (a donor level), but not on its charges: in r²SCAN it is stable at a charge of +1 and 0; in HSE06 at +2, +1 and 0. A level counts here however deep it is, and needn't dope the crystal. In r²SCAN a state at a disputed charge isn't counted, so that difference may not be real. Further charges may be stable in r²SCAN. The one level that can be compared is (+1/0): r²SCAN and HSE06 put it 21% and 14% of the way up their gaps, and differ by 7% of the gap. These results aren't independent: the hybrid starts from r²SCAN's structures and spins and tries no other charge, and r²SCAN takes HSE06's band edges. The defect wasn't calculated in DD-RSH-CAM.", "Across a series of dopants on C's site in this crystal, r²SCAN, HSE06 and DD-RSH-CAM mostly agree on the trend of the levels that all three give as values. Among 26 dopants, 612 pairs of those levels have the same charges and lie at least 5% of the gap apart in some functional, and all three put 551 of these pairs in the same order. That leaves out any level that one of them doesn't settle, on which they may agree less. On whether a dopant can turn positive, negative, both or neither anywhere in the gap, they agree for 20 of the 24 whose stable charges all three give."]}, "run_times": {"this_property": ["Our DFT code, r²SCAN single point (8 atoms, 192 k-points): 10 s on 4 vCPUs (Intel Xeon).", "Our DFT code, HSE06 single point with band energies (8 atoms, 192 k-points, bands at 2 k-points): 10 s on 16 vCPUs (Intel Xeon).", "Our DFT code, r²SCAN single point with band energies (8 atoms, 300 k-points, bands at 4 k-points): 7 s on 4 vCPUs (Intel Xeon).", "Our DFT code, r²SCAN DFPT Γ-point phonons, permittivity and Born charges with their ground state (8 atoms, 192 k-points, further k-points of its own for the field's response): 13 s on 16 vCPUs (Intel Xeon).", "pydefect, finite-size charge corrections, 79 runs: 2 to 5 s each on 4 vCPUs (AMD EPYC), summing to 3.7 min.", "Its runs, timed or not, include those on the perfect crystal, and the semilocal search for the defect's structures."]}}